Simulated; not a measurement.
{"formula": "HfRuRhGe", "space_group": "I-4m2", "property": "orbital make-up of the electronic states", "method": {"name": "r²SCAN, with Löwdin's projections of the states", "program": "our DFT code", "known_error": "In our tests on 61 crystals, our DFT code and VASP agreed within 0.05 eV on a centre and 1 point on a share nine times in ten, but another choice of orbitals often changes a share by 10 to 60% of itself, and typically moves a centre by 0.1 eV, or by 0.3 for an early metal's d and 0.7 for a metal's p."}, "notes": ["Our DFT code projects the states on free atoms' orbitals, made orthogonal by Löwdin's method, and our own script averages over energy, so counts and shares are approximate.", "A shell's centre is the mean energy of the middle 80% of its filled states, over all its element's atoms, and its marks are the means around their 10% and 90% points. Its count includes its share of the bonds, so a formally empty shell has one too.", "Energies are from the Fermi level, and states are counted down to −12 eV, or −17 for Hf 5d, Ge 4s and Ge 4p. A shell may have gaps between its marks, so its centre is a mean and needn't be a level. Weight in a distant band can pull a mark far out, and the centre too.", "Densities of states are of both spins, and are converged to about 5%, except beside narrow peaks and in dips. Those at the Fermi level are averaged over about 0.1 eV, so beside a steep edge they take in its tail.", "The rest of the states lies in shells that aren't named, such as most elements' outer s, or in no orbital, as between the atoms. Most metals' empty p shells aren't projected on, so their neighbours' counts and shares take in part of that weight.", "These states are calculated without spin–orbit coupling, which would split Hf 5d."], "values": {"filled_shells": {"Hf 5d": {"electrons_per_atom": 2.9, "centre_eV": -3.42, "lower_mark_eV": -6.9, "upper_mark_eV": -1.2}, "Ru 4d": {"electrons_per_atom": 7.5, "centre_eV": -2.56, "lower_mark_eV": -5.0, "upper_mark_eV": -1.1}, "Rh 4d": {"electrons_per_atom": 8.3, "centre_eV": -3.27, "lower_mark_eV": -5.2, "upper_mark_eV": -1.4}, "Ge 4s": {"electrons_per_atom": 1.3, "centre_eV": -9.94, "lower_mark_eV": -10.8, "upper_mark_eV": -4.4}, "Ge 4p": {"electrons_per_atom": 2.8, "centre_eV": -4.52, "lower_mark_eV": -6.3, "upper_mark_eV": -1.6}}, "states_at_the_fermi_level_per_eV_per_atom": 0.25, "mean_states_per_eV_per_atom_in_ranges_from_the_fermi_level": {"−1.5 to 0 eV": 0.56, "−0.3 to 0 eV": 0.27, "0 to 0.3 eV": 0.25, "0 to 1.5 eV": 0.51}, "shares_at_the_fermi_level_percent": {"Ru 4d": 30, "Rh 4d": 25, "Hf 5d": 20, "Ge 4p": 15, "Ge 4s": 2, "the rest": 8}, "states_at_the_fermi_level_per_eV_per_atom_of_its_element": {"Hf 5d": 0.2, "Ru 4d": 0.3, "Rh 4d": 0.24, "Ge 4s": 0.019, "Ge 4p": 0.15}}, "structure": {"cell": {"a": 4.202, "c": 6.897}, "sites": [["Hf", "2a", 0, 0, 0], ["Ru", "2c", 0, 0.5, 0.25], ["Rh", "2d", 0, 0.5, 0.75], ["Ge", "2b", 0, 0, 0.5]], "relaxed_in": "r²SCAN", "starting_structure": "a calculated one from the Alexandria database"}, "ground_state": {"method": "r²SCAN", "program": "our DFT code", "energy_above_hull_meV_per_atom": 91, "magnetic_order": "none"}, "notes_on_the_results": {"notes": ["Within 1.5 eV of the Fermi level the density of states, per eV and atom and averaged over about 0.1 eV, is highest (1.56) at the lower end of that range. Within 1.5 eV of the Fermi level it is lowest (0.17) at the upper end of that range."]}, "run_times": {"this_property": ["Our DFT code, r²SCAN single point with density of states (4 atoms, 10×10×10 k-mesh, 19×19×19 k-mesh for the density of states): 53 s on 4 vCPUs (AMD EPYC)."]}}